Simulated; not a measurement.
{"formula": "FrMgI3", "space_group": "P6_3/mmc", "property": "band gap under pressure", "method": {"name": "r²SCAN+rVV10, from cells of slightly less and more volume with the shape and atoms relaxed, at 0 K", "program": "dft", "known_error": "In our tests of r²SCAN on nine mostly stiff crystals without moments, the gap's dE/d ln V was on average 1.0 eV from the measured one and its dE/dP 7 meV per GPa, though a soft crystal's error per GPa can be many times that."}, "notes": ["The slopes leave out spin–orbit coupling, which can change them.", "The remaining notes are on the crystal's structure and ground state.", "Nearly all the compounds of Fr from which the hull is built are copies of like elements' compounds, so a missing competing phase is likelier than usual.", "The gap of a halide in r²SCAN+rVV10 is typically 25 to 35% too narrow, by our tests.", "With spin–orbit coupling a gap in r²SCAN+rVV10 is usually too narrow, so it needn't be nearer the real one than the gap without."], "caution": "Some of these results are doubtful; see the notes after them.", "structure": {"cell": {"a": 8.218, "c": 6.96}, "sites": [["Fr", "2c", "1/3", "2/3", 0.25], ["Mg", "2a", 0, 0, 0], ["I", "6h", 0.8356, 0.6712, 0.25]], "relaxed_in": "r²SCAN+rVV10", "starting_structure": "a guess, made by putting other elements into another crystal's structure, with its cell estimated from like compounds, by learned potentials and a fit to DFT's volumes"}, "values": {"gap_slope_with_pressure_meV_per_GPa": -68.2, "gap_slope_with_log_volume_eV": 1.04, "least_direct_gap_slope_with_log_volume_eV": 0.73, "hydrostatic_bulk_modulus_GPa": 15.3}, "ground_state": {"method": "r²SCAN+rVV10", "program": "dft", "energy_above_hull_meV_per_atom": 0, "band_gap_eV": 3.61, "band_gap_with_spin_orbit_eV": 3.51, "magnetic_order": "none"}, "notes_on_the_results": {"notes": ["With 2% less and more volume (steps of 0.02 in ln V), and the shape and atoms relaxed, the pressure changes by +0.32 and −0.29 GPa, which is a bulk modulus of 15.3 GPa. Each 1% of volume changes a by 0.35% and c by 0.31%.", "The r²SCAN+rVV10 gap changes by −21 meV when squeezed and by +20 meV when stretched, so dE/d ln V is 1.04 eV and dE/dP is −68.2 meV per GPa.", "The least direct gap changes by −15 meV when squeezed and by +14 meV when stretched, so its dE/d ln V is 0.73 eV and its dE/dP is −47.9 meV per GPa.", "A slope of under 1 eV in the volume is within the method's error, so even its sign is unsure.", "The remaining notes are on the crystal's structure and ground state.", "An estimate puts this formula's other structure higher. It rests on a stored DFT result in the DFT code's r²SCAN, shifted by a fit to the scale of the DFT code's r²SCAN+rVV10. Only the shift depends on a structure that a learned potential relaxed."]}, "run_times": {"this_property": ["r²SCAN+rVV10 relaxation in a fixed cell, 5 runs (10 atoms, 150 k-points): from 35 s to 75 s (both of those: 1 step) on 16 vCPUs (Intel Xeon), summing to 4.2 min.", "r²SCAN+rVV10 single point with band energies, 3 runs (10 atoms, 36 k-points): from 49 s (bands at 21 k-points) to 56 s (bands at 31 k-points) on 4 vCPUs (Intel Xeon), summing to 2.7 min.", "Together these used 79 vCPU-minutes."]}}